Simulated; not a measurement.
{"formula": "Sr2VO4", "space_group": "Pna2_1", "property": "band gap and magnetic moments under pressure", "method": {"name": "r²SCAN+U (U = 1 eV on V), from cells of slightly less and more volume with the shape and atoms relaxed, at 0 K", "program": "dft", "known_error": "In our tests of r²SCAN on nine mostly stiff crystals without moments, the gap's dE/d ln V was on average 1.0 eV from the measured one and its dE/dP 7 meV per GPa, though a soft crystal's error per GPa can be many times that, and those tests say nothing of a magnet's slopes."}, "notes": ["The remaining notes are on the crystal's structure and ground state.", "A crystal with this formula and space group has been made, but this one began from another, predicted structure, and needn't have the same arrangement of atoms.", "r²SCAN+U can choose the wrong magnetic order, or give one to a crystal that really has none.", "A U can give moments to a compound with one d electron that really has none, as it does the metal SrVO₃, and VO₂, whose ions really pair."], "caution": "Some of these results are doubtful; see the notes after them.", "values": {"gap_slope_with_pressure_meV_per_GPa": 0.9, "gap_slope_with_log_volume_eV": -0.07, "least_direct_gap_slope_with_log_volume_eV": -0.1, "log_moment_slope_with_log_volume": 0.04, "hydrostatic_bulk_modulus_GPa": 75.0}, "measured": ["Measured on Sr2VO4 (I4/mmm): bulk modulus 135 GPa (powder, Vinet fit)."], "structure": {"cell": {"a": 14.03, "b": 5.805, "c": 10.136}, "sites": [["Sr", "4a", 0.0494, 0.2311, 0], ["Sr", "4a", 0.1205, 0.1903, 0.357], ["Sr", "4a", 0.1302, 0.7291, 0.778], ["Sr", "4a", 0.205, 0.6918, 0.1333], ["V", "4a", 0.0283, 0.2755, 0.6471], ["V", "4a", 0.2227, 0.6973, 0.4886], ["O", "4a", 0.012, 0.0647, 0.7693], ["O", "4a", 0.0274, 0.4694, 0.2173], ["O", "4a", 0.046, 0.7836, 0.0046], ["O", "4a", 0.1222, 0.8639, 0.5362], ["O", "4a", 0.1385, 0.3852, 0.5846], ["O", "4a", 0.1992, 0.1398, 0.1315], ["O", "4a", 0.209, 0.4501, 0.9251], ["O", "4a", 0.2426, 0.5073, 0.3536]], "relaxed_in": "r²SCAN+U (U = 1 eV on V)", "starting_structure": "a calculated one from the Open Quantum Materials Database"}, "ground_state": {"method": "r²SCAN+U", "program": "dft", "energy_above_hull_meV_per_atom": 8, "band_gap_eV": 1.13, "magnetic_order": "antiferromagnetic"}, "notes_on_the_results": {"notes": ["With 2% less and more volume (steps of 0.02 in ln V), and the shape and atoms relaxed, in the same magnetic order, the pressure changes by +1.59 and −1.41 GPa, which is a bulk modulus of 75.0 GPa. Each 1% of volume changes a by 0.41%, b by 0.44% and c by 0.15%.", "The r²SCAN+U gap changes by 0 meV when squeezed and by −3 meV when stretched, so dE/d ln V is −0.07 eV and dE/dP is 0.9 meV per GPa. The two sides differ, so that slope is rough.", "The least direct gap changes by −1 meV when squeezed and by −5 meV when stretched, so its dE/d ln V is −0.10 eV and its dE/dP is 1.4 meV per GPa. The two sides differ, so that slope is rough.", "The integral of the spin density's size, which is 0.17 μB per atom, changes by −0.10% when squeezed and by +0.07% when stretched, so d ln m/d ln V is 0.04.", "A slope of under 1 eV in the volume is within the method's error, so even its sign is unsure.", "The remaining notes are on the crystal's structure and ground state.", "Another structure of this formula, a measured one (COD 1008477) in space group I4/mmm, lies 8 meV per atom below the crystal."]}, "run_times": {"this_property": ["r²SCAN+U relaxation in a fixed cell, 6 runs (56 atoms, 48 k-points, spin-polarised): from 5.2 min to 14 min (both of those: 6 steps) on 16 vCPUs, summing to 54 min.", "r²SCAN+U single point with band energies, 3 runs (56 atoms, 48 k-points, spin-polarised): from 3.8 min (bands at 36 k-points) to 5.7 min (bands at 86 k-points) on 16 vCPUs (Intel Xeon), summing to 14 min.", "Together these used 18 vCPU-hours."]}}